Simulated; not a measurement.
{"series": "On the (110) face of a rutile dioxide, a metal atom takes 4 CH₃COO", "what_changes": "the compound", "about": "These values are gathered from the members' own records, and the series may have further members that aren't given here. A pair of members is compared in the methods that have both. The methods disagree on it if two put it in opposite orders, each by more than any stated margin, and it's otherwise too close to tell if one is within that margin. Signs are counted likewise. A percentage is null where the mean size is within the margin. Agreement between methods doesn't show that they're right.", "quantities": [{"quantity": "the energy to take up the last ligand from its acid, in eV", "methods_and_checks": ["A model of a step in thermal atomic layer etching. Materials and reagents are varied systematically, so this pair needn't be a known or workable etch. Each value is the energy of its equation's right side less the left, so a large positive one is a very unfavourable step. What isn't in square brackets is a gas. Each gas is the one written molecule, though some would condense or form dimers, as those of Al and Ga do strongly. Plane-wave PAW DFT, with no zero-point terms. Learned potentials proposed the structures, r²SCAN+rVV10 converged them, and any other method is a single point on those. RPBE has no dispersion term, so can put a state that dispersion binds, as it does a large adsorbed molecule, far too high. This sort missed our check against whether acetylacetone etches oxide powders continuously, a little or not at all, which tests only an order. Over 9 cases, the energy of an atom's whole removal from one flat face in r²SCAN+rVV10 put 7 of 20 like pairs (35%) in the measured order, where the mark was 75% and chance gives 50%. So these energies alone don't tell which oxides an acid etches. No other acid was tested. Split afterwards, 4 of 6 pairs of one valence were right, but only 3 of the other 14. The likely reason is that these energies lack the entropy of the gas that is used up, and so favour a metal that takes more ligands. With two or more ligands on the atom, one search alone can miss a far lower form. "], "members": [{"member": "SnO₂", "note": "[Sn with 3 CH₃COO, 3 H] + CH₃COOH → [Sn with 4 CH₃COO, 4 H]. With 3 CH₃COO, 1 proton lies under the surface, and no way there was calculated. So that state's energy isn't that of binding on top. With 3 CH₃COO, 1 of the surface's own O has changed site. That state's energy includes this, on which the methods can differ much. With 4 CH₃COO, the Sn atom has moved 5.0 Å from its site, and is already partly removed. By a learned potential, the surface with 4 CH₃COO on its Sn atom and 4 H on its O atoms is metastable by about 2.8 eV. Its own record lists a doubt.", "r²SCAN+rVV10": -0.22, "HSE06-D3(BJ)": -0.19, "rev-vdW-DF2": 0.08, "RPBE": 0.55, "ωB97M-V": -0.23}, {"member": "TiO₂", "note": "[Ti with 3 CH₃COO, 3 H] + CH₃COOH → [Ti with 4 CH₃COO, 4 H]. With 3 CH₃COO, the Ti atom has moved 2.2 Å from its site, and is already partly removed. With 4 CH₃COO, 1 of the surface's own O has changed site. That state's energy includes this, on which the methods can differ much. With 4 CH₃COO, the Ti atom has moved 5.0 Å from its site, and is already partly removed. By a learned potential, the surface with 4 CH₃COO on its Ti atom and 4 H on its O atoms is metastable by about 0.5 eV. Its own record lists a doubt.", "r²SCAN+rVV10": -1.15, "HSE06-D3(BJ)": -1.04, "rev-vdW-DF2": -0.95, "RPBE": 0.37, "ωB97M-V": -1.29}], "agreement": {"margin": 0.03, "all methods but RPBE": {"on_each_member's_sign": {"agree": 1, "disagree": 1}, "on_each_pair's_order": {"agree": 1, "disagree": 0}}, "all methods": {"on_each_member's_sign": {"agree": 0, "disagree": 2}, "on_each_pair's_order": {"agree": 1, "disagree": 0}}, "HSE06-D3(BJ) against r²SCAN+rVV10": {"on_each_member's_sign": {"agree": 2, "disagree": 0}, "on_each_pair's_order": {"agree": 1, "disagree": 0}, "mean_difference": 0.07, "mean_absolute_difference_as_percent_of_the_mean_size": 10.2, "mean_absolute_difference_in_changes_between_members_as_percent_of_their_mean_size": 8.6}, "rev-vdW-DF2 against r²SCAN+rVV10": {"on_each_member's_sign": {"agree": 1, "disagree": 1}, "on_each_pair's_order": {"agree": 1, "disagree": 0}, "mean_difference": 0.25, "mean_absolute_difference_as_percent_of_the_mean_size": 36.5, "mean_absolute_difference_in_changes_between_members_as_percent_of_their_mean_size": 10.8}, "ωB97M-V against r²SCAN+rVV10": {"on_each_member's_sign": {"agree": 2, "disagree": 0}, "on_each_pair's_order": {"agree": 1, "disagree": 0}, "mean_difference": -0.075, "mean_absolute_difference_as_percent_of_the_mean_size": 10.9, "mean_absolute_difference_in_changes_between_members_as_percent_of_their_mean_size": 14.0}, "RPBE against r²SCAN+rVV10": {"on_each_member's_sign": {"agree": 0, "disagree": 2}, "on_each_pair's_order": {"agree": 1, "disagree": 0}, "mean_difference": 1.15, "mean_absolute_difference_as_percent_of_the_mean_size": 167.2, "mean_absolute_difference_in_changes_between_members_as_percent_of_their_mean_size": 80.6}}}, {"quantity": "the energy for the atom to leave with its ligands, in eV", "methods_and_checks": ["A model of a step in thermal atomic layer etching. Materials and reagents are varied systematically, so this pair needn't be a known or workable etch. Each value is the energy of its equation's right side less the left, so a large positive one is a very unfavourable step. What isn't in square brackets is a gas. Each gas is the one written molecule, though some would condense or form dimers, as those of Al and Ga do strongly. Plane-wave PAW DFT, with no zero-point terms. Learned potentials proposed the structures, r²SCAN+rVV10 converged them, and any other method is a single point on those. RPBE has no dispersion term, so can put a state that dispersion binds, as it does a large adsorbed molecule, far too high. This sort missed our check against whether acetylacetone etches oxide powders continuously, a little or not at all, which tests only an order. Over 9 cases, the energy of an atom's whole removal from one flat face in r²SCAN+rVV10 put 7 of 20 like pairs (35%) in the measured order, where the mark was 75% and chance gives 50%. So these energies alone don't tell which oxides an acid etches. No other acid was tested. Split afterwards, 4 of 6 pairs of one valence were right, but only 3 of the other 14. The likely reason is that these energies lack the entropy of the gas that is used up, and so favour a metal that takes more ligands. With two or more ligands on the atom, one search alone can miss a far lower form. "], "members": [{"member": "SnO₂", "note": "[Sn with 4 CH₃COO, 4 H] → [vacancy, 4 H] + Sn(CH₃COO)₄. With 4 CH₃COO, the Sn atom has moved 5.0 Å from its site, and is already partly removed. By a learned potential, the surface with 4 CH₃COO on its Sn atom and 4 H on its O atoms is metastable by about 2.8 eV. Its own record lists a doubt.", "r²SCAN+rVV10": 3.77, "HSE06-D3(BJ)": 3.85, "rev-vdW-DF2": 2.86, "RPBE": 0.26, "ωB97M-V": 4.06}, {"member": "TiO₂", "note": "[Ti with 4 CH₃COO, 4 H] → [vacancy, 4 H] + Ti(CH₃COO)₄. With 4 CH₃COO, 1 of the surface's own O has changed site. That state's energy includes this, on which the methods can differ much. With 4 CH₃COO, the Ti atom has moved 5.0 Å from its site, and is already partly removed. By a learned potential, the surface with 4 CH₃COO on its Ti atom and 4 H on its O atoms is metastable by about 0.5 eV. Its own record lists a doubt.", "r²SCAN+rVV10": 3.59, "HSE06-D3(BJ)": 3.96, "rev-vdW-DF2": 3.11, "RPBE": -0.06, "ωB97M-V": 3.9}], "agreement": {"margin": 0.03, "all methods but RPBE": {"on_each_member's_sign": {"agree": 2, "disagree": 0}, "on_each_pair's_order": {"agree": 0, "disagree": 1}}, "all methods": {"on_each_member's_sign": {"agree": 1, "disagree": 1}, "on_each_pair's_order": {"agree": 0, "disagree": 1}}, "HSE06-D3(BJ) against r²SCAN+rVV10": {"on_each_member's_sign": {"agree": 2, "disagree": 0}, "on_each_pair's_order": {"agree": 0, "disagree": 1}, "mean_difference": 0.225, "mean_absolute_difference_as_percent_of_the_mean_size": 6.1, "mean_absolute_difference_in_changes_between_members_as_percent_of_their_mean_size": 161.1}, "rev-vdW-DF2 against r²SCAN+rVV10": {"on_each_member's_sign": {"agree": 2, "disagree": 0}, "on_each_pair's_order": {"agree": 0, "disagree": 1}, "mean_difference": -0.695, "mean_absolute_difference_as_percent_of_the_mean_size": 18.9, "mean_absolute_difference_in_changes_between_members_as_percent_of_their_mean_size": 238.9}, "ωB97M-V against r²SCAN+rVV10": {"on_each_member's_sign": {"agree": 2, "disagree": 0}, "on_each_pair's_order": {"agree": 1, "disagree": 0}, "mean_difference": 0.3, "mean_absolute_difference_as_percent_of_the_mean_size": 8.2, "mean_absolute_difference_in_changes_between_members_as_percent_of_their_mean_size": 11.1}, "RPBE against r²SCAN+rVV10": {"on_each_member's_sign": {"agree": 1, "disagree": 1}, "on_each_pair's_order": {"agree": 1, "disagree": 0}, "mean_difference": -3.58, "mean_absolute_difference_as_percent_of_the_mean_size": 97.3, "mean_absolute_difference_in_changes_between_members_as_percent_of_their_mean_size": 77.8}}}, {"quantity": "the energy of the whole removal from this site, in eV", "methods_and_checks": ["A model of a step in thermal atomic layer etching. Materials and reagents are varied systematically, so this pair needn't be a known or workable etch. Each value is the energy of its equation's right side less the left, so a large positive one is a very unfavourable step. What isn't in square brackets is a gas. Each gas is the one written molecule, though some would condense or form dimers, as those of Al and Ga do strongly. Plane-wave PAW DFT, with no zero-point terms. Learned potentials proposed the structures, r²SCAN+rVV10 converged them, and any other method is a single point on those. RPBE has no dispersion term, so can put a state that dispersion binds, as it does a large adsorbed molecule, far too high. This sort missed our check against whether acetylacetone etches oxide powders continuously, a little or not at all, which tests only an order. Over 9 cases, the energy of an atom's whole removal from one flat face in r²SCAN+rVV10 put 7 of 20 like pairs (35%) in the measured order, where the mark was 75% and chance gives 50%. So these energies alone don't tell which oxides an acid etches. No other acid was tested. Split afterwards, 4 of 6 pairs of one valence were right, but only 3 of the other 14. The likely reason is that these energies lack the entropy of the gas that is used up, and so favour a metal that takes more ligands. With two or more ligands on the atom, one search alone can miss a far lower form. "], "members": [{"member": "SnO₂", "note": "[surface] + 4 CH₃COOH → [vacancy, 4 H] + Sn(CH₃COO)₄. Its own record lists a doubt.", "r²SCAN+rVV10": -2.34, "HSE06-D3(BJ)": -1.72, "rev-vdW-DF2": -1.96, "RPBE": -1.3, "ωB97M-V": -2.13}, {"member": "TiO₂", "note": "[surface] + 4 CH₃COOH → [vacancy, 4 H] + Ti(CH₃COO)₄. Its own record lists a doubt.", "r²SCAN+rVV10": -1.55, "HSE06-D3(BJ)": -0.81, "rev-vdW-DF2": -1.14, "RPBE": -0.13, "ωB97M-V": -1.32}], "agreement": {"margin": 0.03, "all methods but RPBE": {"on_each_member's_sign": {"agree": 2, "disagree": 0}, "on_each_pair's_order": {"agree": 1, "disagree": 0}}, "all methods": {"on_each_member's_sign": {"agree": 2, "disagree": 0}, "on_each_pair's_order": {"agree": 1, "disagree": 0}}, "HSE06-D3(BJ) against r²SCAN+rVV10": {"on_each_member's_sign": {"agree": 2, "disagree": 0}, "on_each_pair's_order": {"agree": 1, "disagree": 0}, "mean_difference": 0.68, "mean_absolute_difference_as_percent_of_the_mean_size": 35.0, "mean_absolute_difference_in_changes_between_members_as_percent_of_their_mean_size": 15.2}, "rev-vdW-DF2 against r²SCAN+rVV10": {"on_each_member's_sign": {"agree": 2, "disagree": 0}, "on_each_pair's_order": {"agree": 1, "disagree": 0}, "mean_difference": 0.395, "mean_absolute_difference_as_percent_of_the_mean_size": 20.3, "mean_absolute_difference_in_changes_between_members_as_percent_of_their_mean_size": 3.8}, "ωB97M-V against r²SCAN+rVV10": {"on_each_member's_sign": {"agree": 2, "disagree": 0}, "on_each_pair's_order": {"agree": 1, "disagree": 0}, "mean_difference": 0.22, "mean_absolute_difference_as_percent_of_the_mean_size": 11.3, "mean_absolute_difference_in_changes_between_members_as_percent_of_their_mean_size": 2.5}, "RPBE against r²SCAN+rVV10": {"on_each_member's_sign": {"agree": 2, "disagree": 0}, "on_each_pair's_order": {"agree": 1, "disagree": 0}, "mean_difference": 1.23, "mean_absolute_difference_as_percent_of_the_mean_size": 63.2, "mean_absolute_difference_in_changes_between_members_as_percent_of_their_mean_size": 48.1}}}, {"quantity": "the energy of the whole removal from the bulk crystal, in eV", "methods_and_checks": ["A model of a step in thermal atomic layer etching. Materials and reagents are varied systematically, so this pair needn't be a known or workable etch. Each value is the energy of its equation's right side less the left, so a large positive one is a very unfavourable step. What isn't in square brackets is a gas. Each gas is the one written molecule, though some would condense or form dimers, as those of Al and Ga do strongly. Plane-wave PAW DFT, with no zero-point terms. Learned potentials proposed the structures, r²SCAN+rVV10 converged them, and any other method is a single point on those. RPBE has no dispersion term, so can put a state that dispersion binds, as it does a large adsorbed molecule, far too high. This sort missed our check against whether acetylacetone etches oxide powders continuously, a little or not at all, which tests only an order. Over 9 cases, the energy of an atom's whole removal from one flat face in r²SCAN+rVV10 put 7 of 20 like pairs (35%) in the measured order, where the mark was 75% and chance gives 50%. So these energies alone don't tell which oxides an acid etches. No other acid was tested. Split afterwards, 4 of 6 pairs of one valence were right, but only 3 of the other 14. The likely reason is that these energies lack the entropy of the gas that is used up, and so favour a metal that takes more ligands. With two or more ligands on the atom, one search alone can miss a far lower form. "], "members": [{"member": "SnO₂", "note": "[Sn's share of the crystal] + 4 CH₃COOH → Sn(CH₃COO)₄ + 2 H₂O. Its own record lists a doubt.", "r²SCAN+rVV10": 0.17, "HSE06-D3(BJ)": 0.55, "rev-vdW-DF2": 0.07, "RPBE": -0.13, "ωB97M-V": 0.39}, {"member": "TiO₂", "note": "[Ti's share of the crystal] + 4 CH₃COOH → Ti(CH₃COO)₄ + 2 H₂O. Its own record lists a doubt.", "r²SCAN+rVV10": 0.33, "HSE06-D3(BJ)": 0.9, "rev-vdW-DF2": 0.37, "RPBE": 0.29, "ωB97M-V": 0.58}], "agreement": {"margin": 0.03, "all methods but RPBE": {"on_each_member's_sign": {"agree": 2, "disagree": 0}, "on_each_pair's_order": {"agree": 1, "disagree": 0}}, "all methods": {"on_each_member's_sign": {"agree": 1, "disagree": 1}, "on_each_pair's_order": {"agree": 1, "disagree": 0}}, "HSE06-D3(BJ) against r²SCAN+rVV10": {"on_each_member's_sign": {"agree": 2, "disagree": 0}, "on_each_pair's_order": {"agree": 1, "disagree": 0}, "mean_difference": 0.475, "mean_absolute_difference_as_percent_of_the_mean_size": 190.0, "mean_absolute_difference_in_changes_between_members_as_percent_of_their_mean_size": 118.8}, "rev-vdW-DF2 against r²SCAN+rVV10": {"on_each_member's_sign": {"agree": 2, "disagree": 0}, "on_each_pair's_order": {"agree": 1, "disagree": 0}, "mean_difference": -0.03, "mean_absolute_difference_as_percent_of_the_mean_size": 28.0, "mean_absolute_difference_in_changes_between_members_as_percent_of_their_mean_size": 87.5}, "ωB97M-V against r²SCAN+rVV10": {"on_each_member's_sign": {"agree": 2, "disagree": 0}, "on_each_pair's_order": {"agree": 1, "disagree": 0}, "mean_difference": 0.235, "mean_absolute_difference_as_percent_of_the_mean_size": 94.0, "mean_absolute_difference_in_changes_between_members_as_percent_of_their_mean_size": 18.7}, "RPBE against r²SCAN+rVV10": {"on_each_member's_sign": {"agree": 1, "disagree": 1}, "on_each_pair's_order": {"agree": 1, "disagree": 0}, "mean_difference": -0.17, "mean_absolute_difference_as_percent_of_the_mean_size": 68.0, "mean_absolute_difference_in_changes_between_members_as_percent_of_their_mean_size": 162.5}}}]}